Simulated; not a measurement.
{"reaction": "Rh(acac)3 → Rh(acac)2 + acac", "what": "Loss of acac from tris(acetylacetonato)rhodium as a radical, in the gas", "ligands": {"acac": "acetylacetonato"}, "about": "Each species is calculated as one uncharged molecule in vacuum, in its lowest form found, whatever its form in a real solid, liquid or vapour. Molecules are chosen to fill series, and some have never been made.", "series": ["Loss of acac from M(acac)3 as a radical, in the gas", "Loss of X from RhX3 as a radical, in the gas"], "method": {"program": "The DFT code, in Gaussian basis sets, with all electrons and scalar relativity (X2C).", "structures": "Shapes, conformers and spins were searched with the learned potential OrbMol-v2. The lowest few of each spin were then relaxed in PBE0-D3(BJ), which also gave the harmonic vibrations. That used x2c-TZVPPall on C and H, and the energies' basis on other atoms.", "energies": "Single points on those structures, each with a search for lower electronic states, in x2c-TZVPPall (quadruple zeta from K on) with added diffuse functions, and with no counterpoise correction. Open shells are unrestricted, and so is a singlet where that lowers it. Each species has the spin that is lowest in ωB97M-V, which is the main method. ωB97M(2) is a double hybrid. Its second-order term can fail badly for a partly filled d shell, above all in the first row.", "thermal_terms": "An ideal gas at 1 bar, of rigid rotors with PBE0-D3(BJ)'s unscaled harmonic vibrations. The entropy of modes under about 100 cm⁻¹ is damped by Grimme's formula. Only one conformer counts, so entropies and free energies of floppy molecules are rough. All the methods share these terms, and the spin–orbit shift.", "charges_and_bond_orders": "Intrinsic charges and spin populations come from the DFT code's own form of intrinsic atomic orbitals, and bond orders are Wiberg–Mayer indices in similar orbitals.", "spin_orbit_coupling": "Its shift is that of self-consistent two-component PBE0, in a triple-zeta basis with spin–orbit core potentials on heavy atoms. A light degenerate radical has its first-order lowering instead, and a free F, Cl or Br atom has its hydride's shift plus that lowering (an atom's from the DFT code's built-in PBE atom)."}, "check_against_measurements": "This reaction counts as unchecked, as the check had too few cases like it. On 30 measured transition metals' bond enthalpies (nearly all to F, Cl or methyl, and none of them to Zr or Hf), ωB97M-V is off by a mean of 18 kJ/mol (4.8%), and passes the marks that were set beforehand.", "check_of_the_search": "Of 139 random reactions that were searched again, with 2.5 times the effort and other random starts, 0 of 263 species and 2 of 32 saddles came out over 4 kJ/mol lower. The largest fall in a barrier was 41 kJ/mol (13%). The reaction enthalpies moved by a mean of 0.1 kJ/mol (0.04%). That leaves out 1 whose repeat hadn't ended.", "products_less_reactants": {"enthalpy_at_298_K_kJ_per_mol": {"ωB97M-V": 276.9, "PBE0-D3(BJ)": 276.4, "r²SCAN-D4": 308.8, "ωB97M(2)": 309.0}, "agreement": "The 4 values agree on its sign. They span 33 kJ/mol, or 12% of ωB97M-V's.", "its_parts_kJ_per_mol": {"ωB97M-V electronic energy": 296.1, "spin–orbit shift": -6.1, "PBE0-D3(BJ) zero-point energy": -15.9, "heating to 298 K": 2.7}, "PBE0-D3(BJ)_entropy_at_298_K_J_per_mol_K": 236, "ωB97M-V_Gibbs_energy_at_1_bar_kJ_per_mol": {"298 K": 206, "500 K": 156, "700 K": 107}, "D3(BJ)_dispersion's_part_of_PBE0's_value_kJ_per_mol": 26.9}, "the_broken_bond_in_PBE0-D3(BJ)": {"ligand": "acac", "binds": "by 2 of its 2 possible donor atoms", "distances_Å": {"Rh–O": [1.991, 1.992]}, "sum_of_those_bonds'_orders": 0.84, "ligand's_intrinsic_charge_e": -0.41, "ligand's_Bader_charge_e": -0.51, "electronic_energy_to_part_the_unrelaxed_fragments_kJ_per_mol": 447, "their_relaxation_afterwards_kJ_per_mol": {"the rest": -92, "the ligand": -60}}, "ceilings_on_the_rate": {"method": "A rough ceiling, as no path was searched: the equilibrium constant, times the rate at which the two products would rejoin if every collision of hard spheres 5 Å across did so, and at most kT/h. A barrier to rejoining, a change of spin or the need to line up makes the real rate lower, perhaps by powers of ten. It's the forward rate alone, in the high-pressure limit, so a small molecule at a reactor's pressure can be far slower, and a surface far faster. The rates aren't checked against measurements, and an error of 10 kJ/mol changes one 8-fold at 300 °C. The methods share their entropies, whose error can be tenfold too, and isn't in the spread.", "200 °C": {"log10_of_the_rate_per_s": {"ωB97M-V": -8.4, "PBE0-D3(BJ)": -8.3, "r²SCAN-D4": -11.9, "ωB97M(2)": -11.9}, "spread_across_methods_in_powers_of_ten": 3.6, "in_ωB97M-V": {"set_by": "the products' parting", "ΔH_kJ_per_mol": 276, "log10_of_the_prefactor_of_exp(−ΔH/RT)_per_s": 22.1}}, "300 °C": {"log10_of_the_rate_per_s": {"ωB97M-V": -3.0, "PBE0-D3(BJ)": -3.0, "r²SCAN-D4": -5.9, "ωB97M(2)": -5.9}, "spread_across_methods_in_powers_of_ten": 3.0, "in_ωB97M-V": {"set_by": "the products' parting", "ΔH_kJ_per_mol": 275, "log10_of_the_prefactor_of_exp(−ΔH/RT)_per_s": 22.1}}, "400 °C": {"log10_of_the_rate_per_s": {"ωB97M-V": 0.8, "PBE0-D3(BJ)": 0.8, "r²SCAN-D4": -1.7, "ωB97M(2)": -1.7}, "spread_across_methods_in_powers_of_ten": 2.5, "in_ωB97M-V": {"set_by": "the products' parting", "ΔH_kJ_per_mol": 274, "log10_of_the_prefactor_of_exp(−ΔH/RT)_per_s": 22.0}}}, "species": [{"species": "Rh(acac)3", "name": "tris(acetylacetonato)rhodium", "formula": "C15H21O6Rh", "spin": "singlet", "spins_tried": ["singlet", "triplet", "quintet"], "starts_relaxed": {"by the learned potential": 46, "by DFT, until clearly higher": 6}, "in_PBE0-D3(BJ)": {"bonds_to_the_centre": [{"ligand": "acac", "count": 3, "binds": "by 2 of its 2 possible donor atoms", "distances_Å": {"Rh–O": [1.991, 1.992]}, "sum_of_those_bonds'_orders": 0.84, "ligand's_intrinsic_charge_e": -0.41}], "angles_degrees": {"O–Rh–O": [88, 89, 95, 176]}, "centre's_charge_e": {"intrinsic": 1.23, "Bader": 1.53}, "dipole_moment_D": 0.01, "highest_filled_level_eV": -6.1, "orbital_gap_eV": 5.16, "zero_point_energy_kJ_per_mol": 897.9, "entropy_at_298_K_J_per_mol_K": 684, "strongest_harmonic_infrared_bands_[cm⁻¹,km/mol]": [[1454, 325], [1474, 160], [1510, 230], [1573, 899], [1645, 1541]], "atoms_Å": "Rh 0.000 0.000 0.000; C 1.445 -0.501 3.955; C 1.248 -0.728 2.485; O 0.432 0.071 1.943; C 1.953 -1.757 1.857; C 1.897 -2.100 0.504; C 2.725 -3.248 0.008; O 1.201 -1.539 -0.390; H 0.478 -0.538 4.457; H 1.851 0.501 4.108; H 2.116 -1.233 4.400; H 2.609 -2.347 2.480; H 2.062 -4.016 -0.396; H 3.359 -2.906 -0.811; H 3.343 -3.681 0.791; C -3.554 -2.109 0.947; C -2.617 -0.965 0.696; O -1.441 -1.316 0.396; C -3.097 0.343 0.805; C -2.369 1.517 0.596; C -3.054 2.839 0.770; O -1.151 1.603 0.271; H -4.545 -1.774 1.246; H -3.633 -2.709 0.039; H -3.136 -2.751 1.724; H -4.136 0.458 1.077; H -2.564 3.390 1.576; H -2.937 3.428 -0.141; H -4.112 2.730 1.000; C 2.994 2.612 -1.480; C 1.814 1.686 -1.459; O 1.529 1.237 -0.313; C 1.148 1.409 -2.656; C 0.033 0.583 -2.815; C -0.545 0.395 -4.186; O -0.570 -0.056 -1.907; H 3.238 2.949 -2.485; H 3.857 2.104 -1.045; H 2.778 3.477 -0.850; H 1.534 1.882 -3.547; H -0.031 0.991 -4.936; H -0.482 -0.660 -4.456; H -1.603 0.662 -4.169"}}, {"species": "Rh(acac)2", "name": "bis(acetylacetonato)rhodium", "formula": "C10H14O4Rh", "spin": "doublet", "⟨S²⟩_in_ωB97M-V": 0.752, "spins_tried": ["doublet", "quartet"], "starts_relaxed": {"by the learned potential": 38, "by DFT, until clearly higher": 2}, "in_PBE0-D3(BJ)": {"bonds_to_the_centre": [{"ligand": "acac", "count": 2, "binds": "by 2 of its 2 possible donor atoms", "distances_Å": {"Rh–O": [1.994, 1.994]}, "sum_of_those_bonds'_orders": 0.84, "ligand's_intrinsic_charge_e": -0.48}], "angles_degrees": {"O–Rh–O": [87, 93, 180]}, "centre's_charge_e": {"intrinsic": 0.96, "Bader": 1.16}, "centre's_intrinsic_spin_population": 0.98, "dipole_moment_D": 0.01, "highest_filled_level_eV": -5.89, "orbital_gap_eV": 3.27, "zero_point_energy_kJ_per_mol": 596.4, "entropy_at_298_K_J_per_mol_K": 547, "strongest_harmonic_infrared_bands_[cm⁻¹,km/mol]": [[1452, 294], [1473, 127], [1508, 233], [1573, 683], [1633, 971]], "atoms_Å": "Rh 0.000 0.000 0.000; C 1.888 -1.786 -3.376; C 0.803 -1.396 -2.418; O 1.189 -0.675 -1.452; C -0.502 -1.841 -2.645; C -1.611 -1.569 -1.839; C -2.951 -2.121 -2.225; O -1.612 -0.879 -0.778; H 1.510 -2.362 -4.218; H 2.639 -2.375 -2.845; H 2.386 -0.887 -3.742; H -0.668 -2.451 -3.521; H -3.341 -2.725 -1.403; H -3.649 -1.295 -2.375; H -2.906 -2.724 -3.129; C -1.884 1.769 3.387; C -0.803 1.395 2.418; O -1.188 0.676 1.451; C 0.502 1.844 2.643; C 1.611 1.572 1.837; C 2.948 2.135 2.216; O 1.612 0.878 0.779; H -2.692 2.268 2.849; H -2.302 0.861 3.824; H -1.522 2.418 4.181; H 0.668 2.455 3.519; H 3.665 1.318 2.319; H 3.307 2.777 1.410; H 2.910 2.704 3.142"}}, {"species": "acac", "name": "the neutral radical of the acetylacetonato ligand", "formula": "C5H7O2", "smiles": "CC(=O)C=C(C)[O]", "spin": "doublet", "⟨S²⟩_in_ωB97M-V": 0.77}], "run_times": ["search over shapes, conformers and spins, with the learned potential OrbMol-v2, 3 runs (14 to 43 atoms): 49 to 531 s each on 4 vCPUs (AMD EPYC).", "PBE0-D3(BJ) relaxations and vibrations, in the DFT code (43 atoms): 976 s on 32 vCPUs (AMD EPYC).", "single points in four functionals, with PBE0's charges and bond orders, in the DFT code (43 atoms): 445 s on 32 vCPUs (AMD EPYC).", "PBE0-D3(BJ) relaxations and vibrations, in the DFT code (29 atoms): 786 s on 16 vCPUs (AMD EPYC).", "single points in four functionals, with PBE0's charges and bond orders, in the DFT code (29 atoms): 626 s on 16 vCPUs (AMD EPYC).", "PBE0-D3(BJ) relaxations and vibrations, in the DFT code (14 atoms): 62 s on 4 vCPUs (AMD EPYC).", "single points in four functionals, with PBE0's charges and bond orders, in the DFT code (14 atoms): 60 s on 4 vCPUs (AMD EPYC).", "PBE0 single points without and with spin–orbit coupling, in the DFT code, 2 runs (29 to 43 atoms): 32 to 156 s each on 16 vCPUs (AMD EPYC).", "PBE0 single points without and with spin–orbit coupling, in the DFT code (14 atoms): 97 s on 4 vCPUs (AMD EPYC).", "PBE0-D3(BJ) single points of the two unrelaxed fragments, in the DFT code (29 atoms): 20 s on 16 vCPUs (AMD EPYC)."]}